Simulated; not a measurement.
{"formula": "Y2ZrIr4Ge3", "space_group": "P-4m2", "property": "relaxed structure and formation energy", "method": {"name": "r²SCAN", "program": "our DFT code", "known_error": "On alloys and other crystals with few anions or none in our tests, it missed measured formation enthalpies by 0.05 eV per atom and volumes by 1.5% on average. Its competing phases and elements may have used any of our builds. Put on one zero, their energies agreed within 0.13 meV per atom in nine of ten, but about one magnetic run in fifty ended in another state."}, "notes": ["A learned potential took the relaxation's first steps, and DFT finished it. No distortion of lower symmetry was looked for, except any that an order of spins or orbitals brings, so the crystal may be unstable against one.", "The values with spin–orbit coupling rest on a further run, with no atom moved. All the others leave it out. In our tests on six compounds, our DFT code and VASP differed by 0.01 eV per atom on average in the coupling's effect on the formation energy.", "The hull is built from a list of measured and predicted phases of these elements, in the same method. Most of those were relaxed by a learned potential and then loosely by DFT, which in a few left the potential's cell as it was.", "In our tests the cohesive energies of 22 transition metals missed by 0.4 eV per atom on average, and a compound carries its elements' errors in proportion.", "The states at the Fermi level are averaged over about 0.1 eV.", "A label such as Ir1 counts that element's sites, in the structure's order.", "The formation energy is relative to hcp Y (ferromagnetic in r²SCAN, unlike the real metal; the moments lower that metal by about 40 meV per Y atom), ω-Zr (lower in r²SCAN than its usual form), fcc Ir and diamond Ge.", "Our list of phases has no other structure of this formula, so none was compared."], "structure": {"cell": {"a": 4.107, "c": 10.959}, "sites": [["Y", "2g", 0, 0.5, 0.2705], ["Zr", "1a", 0, 0, 0], ["Ir", "1c", 0.5, 0.5, 0.5], ["Ir", "1d", 0, 0, 0.5], ["Ir", "2g", 0, 0.5, 0.848], ["Ge", "1b", 0.5, 0.5, 0], ["Ge", "2g", 0, 0.5, 0.6263]], "relaxed_in": "r²SCAN", "before_relaxation": {"source": "a calculated one from the Alexandria database", "space_group": "P-4m2", "cell": {"a": 4.134, "c": 11.056}, "sites": [["Y", "2g", 0, 0.5, 0.2702], ["Zr", "1a", 0, 0, 0], ["Ir", "1c", 0.5, 0.5, 0.5], ["Ir", "1d", 0, 0, 0.5], ["Ir", "2g", 0, 0.5, 0.8479], ["Ge", "1b", 0.5, 0.5, 0], ["Ge", "2g", 0, 0.5, 0.6266]]}}, "values": {"formation_energy_eV_per_atom": -0.911, "energy_above_hull_meV_per_atom": 53, "cohesive_energy_eV_per_atom": 6.32, "band_gap_eV": 0.0, "states_at_fermi_level_per_eV_per_atom": 0.41, "unenhanced_sommerfeld_coefficient_mJ_per_K2_per_mol_of_atoms": 0.96, "density_g_per_cm3": 11.28, "volume_Å3_per_atom": 18.49, "magnetic_order": "none", "formation_energy_with_spin_orbit_eV_per_atom": -0.898, "band_gap_with_spin_orbit_eV": 0.0, "states_at_fermi_level_with_spin_orbit_per_eV_per_atom": 0.39, "dimensions_of_bonding": 3, "is_polar": false, "nearest_neighbours_Å": {"Ir–Ge": 2.43, "Zr–Ir": 2.64, "Y–Ge": 3.12}, "neighbours": {"Y": "6 Ge (4 at 3.12 and 2 at 3.61 Å), 8 Ir (4 at 3.18 and 4 at 3.25 Å) and 2 Zr at 3.61 Å [1 more Ge at 3.90 Å]", "Zr": "4 Ir at 2.64 Å, 4 Ge at 2.90 Å and 4 Y at 3.61 Å", "Ir1 and Ir2": "4 Ge at 2.48 Å, 4 Ir at 2.90 Å and 4 Y at 3.25 Å", "Ir3": "3 Ge (1 at 2.43 and 2 at 2.64 Å), 2 Zr at 2.64 Å and 4 Y at 3.18 Å", "Ge1": "4 Ir at 2.64 Å, 4 Zr at 2.90 Å and 4 Y at 3.61 Å", "Ge2": "5 Ir (1 at 2.43 and 4 at 2.48 Å) and 4 Y at 3.12 Å"}, "lowest_mixture_of_other_formulas": [{"formula": "YIrGe", "space_group": "Pnma", "share_of_atoms": 0.36, "formation_energy_eV_per_atom": -1.017, "structure_is_from": "the Materials Project"}, {"formula": "Y4Ir7Ge6", "space_group": "Im-3m", "share_of_atoms": 0.34, "formation_energy_eV_per_atom": -0.942, "structure_is_by_analogy": true}, {"formula": "ZrIrGe", "space_group": "Pnma", "share_of_atoms": 0.18, "formation_energy_eV_per_atom": -0.968, "structure_is_from": "the Materials Project"}, {"formula": "ZrIr2", "space_group": "I4_1/amd", "share_of_atoms": 0.12, "formation_energy_eV_per_atom": -0.863, "structure_is_from": "Alexandria"}], "energy_above_that_mixture_meV_per_atom": 53}, "notes_on_the_results": {"notes": ["No lower state came from starting with parallel spins."]}, "run_times": {"relaxation_and_ground_state": ["The learned potential PET-MAD, first guess at the structure, which DFT may not use (10 atoms): 10 s on 4 vCPUs (AMD EPYC).", "Our DFT code, r²SCAN single point, 5 runs (10 atoms): from 12 s (196 k-points, light settings) to 31 s (196 k-points, spin-polarised, light settings) on 4 vCPUs, summing to 1.7 min.", "Our DFT code, r²SCAN relaxation (10 atoms, 196 k-points, 5 steps): 23 s on 4 vCPUs (AMD EPYC).", "Our DFT code, r²SCAN single point with band energies (10 atoms, 256 k-points, bands at 126 k-points): 14 s on 16 vCPUs (AMD EPYC).", "Our DFT code, r²SCAN single point with density of states (10 atoms, 147 k-points, 1,176-point k-mesh for the density of states): 26 s on 4 vCPUs (AMD EPYC).", "Our DFT code, r²SCAN+SOC single point with density of states (10 atoms, 147 k-points, 1,176-point k-mesh for the density of states): 31 s on 16 vCPUs (AMD EPYC).", "Together these used 23 vCPU-minutes."]}}